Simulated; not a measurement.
{"what": "The passage of one Pd atom through monolayer 1H-MoSe₂ with one Se vacancy in the upper face.", "series": ["Metals through monolayer 1H-MoSe₂ with one Se vacancy in the upper face (the metal changes)", "Pd through openings in monolayer 1H-MoSe₂ (the opening changes)", "Pd through sheets with one chalcogen vacancy in the upper face (the sheet changes)"], "method": "Plane-wave PAW DFT in our DFT code, with a smooth cutoff about 450 eV, Gaussian smearing of 0.01 eV, a dipole correction and a search for lower electronic states at each minimum and top. Structures, and every value that names no other method, are from r²SCAN+rVV10 on Γ alone, at its own lattice constant. The values of HSE06+rVV10, rev-vdW-DF2, RPBE are single points at those structures, and not their own minima or saddles. HSE06's rVV10 has our DFT code's own fitted damping. RPBE has no dispersion. Each value under energies includes the change that r²SCAN+rVV10 gave on a Γ-centred 3×3 k-mesh. The periodic cell is neutral, with one guest, and the sheet free-standing, with no substrate, metal film or field. Energies are static, with no zero-point or thermal terms, and with collinear spin and no spin–orbit coupling.", "search": "The learned potential PET-MAD-S 1.6 proposed the structures: it dropped the atom on up to ten spots of each face (or of one, where they're alike) and put it at 16 random places in the sheet, all within 2.5 Å of the defect's middle, and relaxed 14 ways through, of which 2 had their minima relaxed in DFT. The minima and tops given here were then relaxed in r²SCAN+rVV10, with every atom free and the cell fixed, the tops by a climbing elastic band. The atom was also dropped into the widest channel in r²SCAN+rVV10 itself. The path is the lowest over all those hops, which may be joined through copies by symmetry. Hops that looked far lower than the highest weren't climbed. No path was tried on which the atom stays behind in place of one of the sheet's, so a lower route may exist.", "lab_check": "The barriers are unchecked, as we found no measured one for a metal's passage through a known opening. Against related measurements, mostly on supported sheets or bulk crystals, r²SCAN+rVV10 missed two of our marks. Taking a top under the free atom's energy plus 0.3 eV as passable, it gave 4 of 5 reported outcomes (3 of them inferred with DFT's help), but not the only one that was blocked, Au at bilayer silica. For K on graphene it gave a binding 46% (0.46 eV) stronger, and a height just over 7% lower, than those on graphite, against marks of 25% and 7%. It met our marks on 6 bond lengths in graphene's holes (1.2% off on average; 4 are EXAFS fits of N-doped carbon powders) and on adatoms' sites and magnetism (5 of 6 right, but not Co's site).", "known_errors": "The search can miss a lower path or minimum. A second one, with other random starts and twice the effort, moved 5 of 58 random cases' barriers by over 0.1 eV: one down by 0.4 eV (53%), and four up by 8 to 14%. Another learned potential led DFT to a barrier over 0.1 eV lower in 2 of 27 (by 4 to 5%), and to such a deeper minimum in 1 of 28 (by 7% of its binding). Cells about twice as large moved 10 barriers by 0.05 eV on average (1.5% of their mean, but 45% of the smallest), and their binding energies by up to 7%, though the cases that depend most on the k-mesh weren't among them. In 4 cases VASP, on the same structures, differed by up to 0.02 eV in the barrier (at most 8%) and up to 0.13 eV in the binding energy (29% of that one).", "definitions": "A minimum counts if the guest has pulled none of the sheet's atoms from its place and lies within 3.3 Å of the defect's axis, or else only where no other was found. A landing is the lowest such one that an atom dropped from that side relaxed into, which can lie within the sheet, or at which the proposed paths stopped at over 2.2 Å from the middle on that side, if the way from there has the same top. A barrier is the path's top over that landing, so it leaves out the energy to get away again afterwards. The binding energy is the free atom's and the empty sheet's, less that of the deepest minimum that counts, which needn't lie on the path. A height is over the sheet's middle plane, as that lies about the atom. The solid metal is fcc Pd.", "empty_sheet": {"cell": "Mo27Se53", "unstrained_lattice_constant_A": 3.304, "faces_are_alike": false, "widest_straight_channel_radius_to_the_nuclei_A": 1.83, "cell_moment_muB": {"r²SCAN+rVV10": 0.0, "HSE06+rVV10": 0.0, "rev-vdW-DF2": 0.0, "RPBE": 0.0}, "highest_filled_and_lowest_empty_level_from_the_upper_vacuum_eV": {"r²SCAN+rVV10": [-5.6, -4.42], "HSE06+rVV10": [-5.84, -4.23]}, "about": "This is the lowest form that was found from starts near the plain cut. One whose atoms have hopped to other sites could be lower.", "largest_move_as_the_opening_relaxed_A": 0.16}, "free_atom_moment_muB": {"r²SCAN+rVV10": 0.0, "HSE06+rVV10": 0.0, "rev-vdW-DF2": 0.0, "RPBE": 0.0}, "energies": {"barrier_from_above_eV": {"r²SCAN+rVV10": 4.77, "HSE06+rVV10": 4.75, "rev-vdW-DF2": 4.66, "RPBE": 4.95}, "barrier_from_below_eV": {"r²SCAN+rVV10": 2.6, "HSE06+rVV10": 2.56, "rev-vdW-DF2": 2.53, "RPBE": 3.04}, "binding_energy_eV": {"r²SCAN+rVV10": 4.61, "HSE06+rVV10": 4.21, "rev-vdW-DF2": 4.24, "RPBE": 3.27}, "top_over_the_free_atom_eV": {"r²SCAN+rVV10": 0.16, "HSE06+rVV10": 0.55, "rev-vdW-DF2": 0.41, "RPBE": 1.68}, "deepest_minimum_over_the_solid_metal_eV": {"r²SCAN+rVV10": -0.17}, "top_over_the_solid_metal_eV": {"r²SCAN+rVV10": 4.6}, "deepest_minimum_over_an_adatom_on_the_perfect_sheet_eV": {"r²SCAN+rVV10": -2.12, "HSE06+rVV10": -2.13, "rev-vdW-DF2": -2.07, "RPBE": -1.88}, "top_over_an_adatom_on_the_perfect_sheet_eV": {"r²SCAN+rVV10": 2.65, "HSE06+rVV10": 2.62, "rev-vdW-DF2": 2.59, "RPBE": 3.07}}, "agreement": {"barrier_from_above": "The 4 functionals span 0.29 eV (6% of r²SCAN+rVV10's value), and agree on the sign.", "binding_energy": "The 4 functionals span 1.34 eV (29% of r²SCAN+rVV10's value), and agree on the sign.", "top_over_the_free_atom": "The 4 functionals span 1.52 eV (950% of r²SCAN+rVV10's value), and agree on the sign."}, "rates": {"about": "log₁₀ of the passages a second of an atom at the upper landing, by Arrhenius's law with an assumed, and not calculated, attempt frequency of 10¹³ per second. It leaves out getting away on the far side, and the atom's leaving by easier ways.", "at_100_C": {"r²SCAN+rVV10": -51.4, "HSE06+rVV10": -51.2, "rev-vdW-DF2": -49.9, "RPBE": -53.9, "spread_in_decades": 3.9}, "at_400_C": {"r²SCAN+rVV10": -22.7, "HSE06+rVV10": -22.6, "rev-vdW-DF2": -21.9, "RPBE": -24.1, "spread_in_decades": 2.2}}, "landing_from_above": {"height_A": 1.84, "nearest_neighbours_A": {"Mo": [2.65, 2.65, 2.65]}, "guest_hirshfeld_moment_muB": 0.0, "guest_bader_charge_e": -0.25, "largest_move_of_a_sheet_atom_A": 0.09, "cell_moment_muB": {"r²SCAN+rVV10": 0.0, "HSE06+rVV10": 0.0, "rev-vdW-DF2": 0.0, "RPBE": 0.0}, "highest_filled_and_lowest_empty_level_from_the_upper_vacuum_eV": {"r²SCAN+rVV10": [-5.49, -4.16], "HSE06+rVV10": [-5.72, -4.01]}}, "landing_from_below": {"height_A": -2.92, "nearest_neighbours_A": {"Se": [2.41, 2.41, 2.44], "Mo": [2.86]}, "guest_hirshfeld_moment_muB": 0.0, "guest_bader_charge_e": 0.08, "largest_move_of_a_sheet_atom_A": 0.2, "cell_moment_muB": {"r²SCAN+rVV10": 0.0, "HSE06+rVV10": 0.0, "rev-vdW-DF2": 0.0, "RPBE": 0.0}, "highest_filled_and_lowest_empty_level_from_the_upper_vacuum_eV": {"r²SCAN+rVV10": [-5.55, -4.47], "HSE06+rVV10": [-5.82, -4.28]}}, "top_of_the_path": {"height_A": 0.37, "nearest_neighbours_A": {"Mo": [2.34, 2.54, 2.65], "Se": [2.43, 2.47]}, "guest_hirshfeld_moment_muB": 0.0, "guest_bader_charge_e": -0.21, "sheet_bonds_opened": ["Mo–Se from 2.52 to 4.04 Å", "Mo–Se from 2.51 to 3.67 Å"], "sheet_bonds_made": ["Mo–Se from 4.05 to 2.59 Å", "Mo–Se from 4.09 to 2.88 Å"], "largest_move_of_a_sheet_atom_A": 1.4, "cell_moment_muB": {"r²SCAN+rVV10": 0.0, "HSE06+rVV10": 0.0, "rev-vdW-DF2": 0.0, "RPBE": 0.0}, "highest_filled_and_lowest_empty_level_from_the_upper_vacuum_eV": {"r²SCAN+rVV10": [-5.09, -4.73], "HSE06+rVV10": [-5.39, -4.66]}, "energy_of_bending_the_sheet_alone_eV": 4.7}, "path": {"about": "From above to below, in r²SCAN+rVV10, without the finer mesh. Energies count from the landing from above, and the images' include the smearing's entropy.", "steps": [{"minimum_eV": 0.0, "height_A": 1.84, "nearest_neighbours_A": {"Mo": [2.65, 2.65, 2.65]}}, {"hop": "climbed", "top_eV": 4.75, "images_height_A": [1.84, 1.71, 1.51, 1.44, 0.99, 0.37, -0.03, -0.32], "images_eV": [0.0, 0.82, 2.93, 3.3, 4.1, 4.75, 4.48, 4.29], "images_cell_moment_muB": [0, 0, 0, 0, 0, 0, 0, 0]}, {"minimum_eV": 4.29, "height_A": -0.32, "nearest_neighbours_A": {"Se": [2.38, 2.43, 2.52], "Mo": [2.4, 2.67, 2.81]}}, {"hop": "climbed", "top_eV": 4.53, "images_height_A": [-0.32, -0.62, -0.92, -1.84, -2.75, -3.45, -3.45, -3.45, -2.92], "images_eV": [4.29, 4.31, 4.55, 3.78, 2.73, 2.57, 2.57, 2.57, 2.18], "images_cell_moment_muB": [0, 0, 0, 0, 0, 0, 0, 0, 0]}, {"minimum_eV": 2.18, "height_A": -2.92, "nearest_neighbours_A": {"Se": [2.41, 2.41, 2.44], "Mo": [2.86]}}], "crosses_this_far_from_the_axis_A": 1.9, "higher_paths_tops_eV": [4.78]}, "structures": {"about": "Cartesian positions in Å, from r²SCAN+rVV10, of the guest and of 24 of the sheet's atoms about its way.", "cell": [[14.866, 8.583, 0.0], [-14.866, 8.583, 0.0], [0.0, 0.0, 17.0]], "empty": ["Mo 3.26 -1.88 -0.04", "Mo 1.57 0.90 -0.10", "Se 3.19 0.00 1.62", "Se 3.29 0.02 -1.70", "Mo -1.57 0.90 -0.10", "Se 0.00 0.00 -1.81", "Se -1.60 2.76 1.62", "Se -1.66 2.84 -1.70", "Mo 0.00 3.77 -0.04", "Se 1.60 2.76 1.62", "Se 1.66 2.84 -1.70", "Mo -1.64 -4.75 0.00", "Mo -3.26 -1.88 -0.04", "Se -1.59 -2.76 1.62", "Se -1.63 -2.86 -1.70", "Mo 1.64 -4.75 0.00", "Mo 0.00 -1.81 -0.10", "Se 1.59 -2.76 1.62", "Se 1.63 -2.86 -1.70", "Se -4.91 -2.83 1.65", "Se -4.95 -2.86 -1.65", "Mo -4.93 0.95 0.00", "Se -3.19 0.00 1.62", "Se -3.29 0.02 -1.70"], "landing_from_above": ["Pd 0.00 0.00 1.78", "Mo 3.28 -1.89 -0.03", "Mo 1.64 0.95 -0.08", "Se 3.23 0.00 1.63", "Se 3.31 0.01 -1.70", "Mo -1.64 0.95 -0.07", "Se 0.00 0.00 -1.72", "Se -1.61 2.79 1.63", "Se -1.66 2.86 -1.70", "Mo 0.00 3.78 -0.03", "Se 1.61 2.79 1.63", "Se 1.66 2.86 -1.70", "Mo -1.65 -4.75 0.00", "Mo -3.28 -1.89 -0.03", "Se -1.61 -2.79 1.63", "Se -1.65 -2.87 -1.70", "Mo 1.65 -4.75 0.00", "Mo 0.00 -1.89 -0.07", "Se 1.61 -2.79 1.63", "Se 1.65 -2.87 -1.70", "Se -4.93 -2.84 1.65", "Se -4.96 -2.86 -1.65", "Mo -4.94 0.95 0.00", "Se -3.22 0.00 1.63", "Se -3.31 0.01 -1.70"], "landing_from_below": ["Pd 0.00 -1.98 -3.11", "Mo 3.30 -1.87 -0.06", "Mo 1.58 0.91 -0.11", "Se 3.19 -0.01 1.61", "Se 3.31 0.04 -1.71", "Mo -1.58 0.91 -0.11", "Se 0.00 0.13 -1.88", "Se -1.60 2.75 1.62", "Se -1.68 2.86 -1.69", "Mo 0.00 3.77 -0.03", "Se 1.60 2.75 1.62", "Se 1.68 2.86 -1.69", "Mo -1.65 -4.76 -0.02", "Mo -3.30 -1.87 -0.06", "Se -1.56 -2.73 1.51", "Se -1.78 -2.94 -1.80", "Mo 1.65 -4.76 -0.02", "Mo 0.00 -1.83 -0.25", "Se 1.56 -2.73 1.51", "Se 1.78 -2.94 -1.80", "Se -4.91 -2.83 1.65", "Se -5.00 -2.87 -1.66", "Mo -4.93 0.96 0.01", "Se -3.19 -0.01 1.61", "Se -3.31 0.04 -1.71"], "top_of_the_path": ["Pd -1.06 -1.26 0.41", "Mo 3.62 -2.16 0.00", "Mo 1.60 1.27 -0.18", "Se 3.05 -0.06 1.55", "Se 3.27 -0.10 -1.63", "Mo -1.68 1.14 -0.16", "Se 0.01 0.15 -1.77", "Se -1.61 2.89 1.59", "Se -1.70 2.96 -1.82", "Mo -0.02 3.87 -0.11", "Se 1.57 2.94 1.62", "Se 1.65 3.05 -1.86", "Mo -1.72 -4.83 0.10", "Mo -3.58 -2.00 0.05", "Se -1.91 -2.99 1.89", "Se -1.70 -2.84 -1.37", "Mo 1.70 -4.83 0.05", "Mo 1.26 -1.23 0.09", "Se 1.87 -2.97 1.76", "Se 1.81 -2.92 -1.64", "Se -5.13 -2.92 1.75", "Se -5.10 -2.94 -1.67", "Mo -4.98 0.94 -0.02", "Se -3.25 0.04 1.59", "Se -3.38 -0.04 -1.68"]}, "run_times": ["relaxation with r²SCAN+rVV10 in our DFT code (3 atoms): 7 s on 8 vCPUs (AMD EPYC).", "starting structures, relaxed by the learned potential PET-MAD-S 1.6 (80 atoms): 46 s on 4 vCPUs (AMD EPYC).", "r²SCAN+rVV10 relaxations in our DFT code, with searches for lower electronic states, 22 runs (80 to 81 atoms): 147 to 472 s each on 16 vCPUs (AMD EPYC).", "a search for resting places and paths, by the learned potential PET-MAD-S 1.6 (81 atoms): 1,154 s on 8 vCPUs (AMD EPYC).", "r²SCAN+rVV10 climbing elastic band in our DFT code, with a search for lower electronic states at its top, 3 runs (81 atoms): 1,140 to 1,654 s each on 16 vCPUs (AMD EPYC).", "single points in our DFT code, with searches for lower electronic states, by r²SCAN+rVV10, rev-vdW-DF2, RPBE, 5 runs (1 to 81 atoms): 143 to 1,748 s each on 16 vCPUs (AMD EPYC).", "HSE06+rVV10 single point in our DFT code, started from r²SCAN+rVV10's, with searches for lower electronic states, 4 runs (1 to 81 atoms): 25 to 127 s each on one H200.", "single points in our DFT code, with searches for lower electronic states, by r²SCAN+rVV10 (80 atoms): 383 s on 16 vCPUs (AMD EPYC).", "HSE06+rVV10 single point in our DFT code, started from r²SCAN+rVV10's, with searches for lower electronic states (80 atoms): 50 s on one H100.", "r²SCAN+rVV10 relaxation of the solid metal in our DFT code (1 atoms): 8 s on 8 vCPUs (AMD EPYC)."]}